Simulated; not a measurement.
{"formula": "Y2TiNbSi2", "space_group": "P-4m2", "property": "plasma frequency and Fermi velocity", "method": {"name": "r²SCAN", "program": "The DFT code and BoltzTraP2 26.3.1", "known_error": "In our tests on 28 metals, its plasma frequencies missed the measured ones by 13% in the median and were mostly too high, most of all in the magnets Fe and FeSn, at 1.7 and 2.6 times the measured."}, "notes": ["BoltzTraP2 interpolated the bands from 225 irreducible k-points. The sums over the Fermi surface are at 300 K, without spin–orbit coupling. The plasma frequency is Drude's, unscreened. All electrons are taken to have one mean free path λ, which isn't calculated. Correlations that make electrons heavier are left out.", "These are the figures of the magnetic order that is given, and can change much with that order.", "The remaining notes are on the crystal's structure and ground state.", "r²SCAN can give a metal moments that are too large, or that the real one lacks, and can choose the wrong order."], "structure": {"cell": {"a": 4.004, "c": 7.738}, "sites": [["Y", "2g", 0, 0.5, 0.3481], ["Ti", "1a", 0, 0, 0], ["Nb", "1b", 0.5, 0.5, 0], ["Si", "2g", 0, 0.5, 0.764]], "relaxed_in": "r²SCAN", "starting_structure": "a calculated one from the Open Quantum Materials Database"}, "values": {"plasma_frequency_eV": 2.46, "rms_fermi_velocity_1e5_m_per_s": 3.08, "resistivity_times_mean_free_path_1e-16_ohm_m2": 25.6, "lowest_plasma_frequency_eV": 0.37, "highest_plasma_frequency_eV": 3.0, "resistivity_times_mean_free_path_along_best_axis_1e-16_ohm_m2": 17.2, "resistivity_times_mean_free_path_along_worst_axis_1e-16_ohm_m2": 844}, "ground_state": {"method": "r²SCAN", "program": "dft", "energy_above_hull_meV_per_atom": 8, "magnetic_order": "antiferromagnetic"}, "notes_on_the_results": {"notes": ["The plasma frequency is 3.00 eV in the ab plane and 0.37 along c, with a root mean square of 2.46. On their own k-mesh, these sums have 0.51 states per eV and atom at the Fermi level.", "The resistivity times λ is 17.2 × 10⁻¹⁶ Ω m² in the ab plane and 844 along c, with a harmonic mean of 25.6."]}, "run_times": {"this_property": ["r²SCAN single point with band energies, 5 runs (12 atoms, 392 k-points, spin-polarised): from 40 s (bands at 90 k-points) to 1.8 min (bands at 320 k-points) on 16 vCPUs (AMD EPYC), summing to 6.2 min.", "BoltzTraP2, band interpolation and Boltzmann transport, 3 runs (12 atoms, 18 bands): from 5 s (90 irreducible k-points) to 7 s (225 irreducible k-points) on 4 vCPUs (AMD EPYC), summing to 18 s.", "Together these used 1.7 vCPU-hours."]}}